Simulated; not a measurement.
{"formula": "Cs3LiCu2Br8", "space_group": "P-3m1", "property": "relaxed structure and formation energy", "method": {"name": "r²SCAN+rVV10", "program": "dft"}, "notes": ["A learned potential took the relaxation's first steps, and DFT finished it. No distortion of lower symmetry was looked for, except any that an order of spins or orbitals brings, so the crystal may be unstable against one.", "The hull is built from a list of measured and predicted phases of these elements, in the same method. Most of those were relaxed by a learned potential and then loosely by DFT, which in a few left the potential's cell as it was.", "In our tests the cohesive energies of 22 transition metals missed by 0.4 eV per atom on average, and a compound carries its elements' errors in proportion.", "The states at the Fermi level are averaged over about 0.1 eV.", "A label such as Cs1 counts that element's sites, in the structure's order.", "The formation energy is relative to bcc Cs, bcc Li, fcc Cu and solid Br₂.", "Our list of phases has no other structure of this formula, so none was compared.", "Without a U, r²SCAN+rVV10 can turn an insulating oxide or halide with moments into a metal.", "r²SCAN+rVV10 can give a metal moments that are too large, or that the real one lacks, and can choose the wrong order."], "caution": "Some of these results are doubtful; see the notes after them.", "structure": {"cell": {"a": 7.342, "c": 9.861}, "sites": [["Cs", "1a", 0, 0, 0], ["Cs", "2d", "1/3", "2/3", 0.3722], ["Li", "1b", 0, 0, 0.5], ["Cu", "2d", "1/3", "2/3", 0.7837], ["Br", "2d", "1/3", "2/3", 0.0189], ["Br", "6i", 0.1629, 0.8371, 0.6793]], "relaxed_in": "r²SCAN+rVV10", "before_relaxation": {"source": "a calculated one from the Alexandria database", "space_group": "P-3m1", "cell": {"a": 7.581, "c": 10.124}, "sites": [["Cs", "1a", 0, 0, 0], ["Cs", "2d", "1/3", "2/3", 0.3612], ["Li", "1b", 0, 0, 0.5], ["Cu", "2d", "1/3", "2/3", 0.771], ["Br", "2d", "1/3", "2/3", 0.0031], ["Br", "6i", 0.1634, 0.8366, 0.6745]]}}, "values": {"formation_energy_eV_per_atom": -1.28, "energy_above_hull_meV_per_atom": 60, "cohesive_energy_eV_per_atom": 3.0, "band_gap_eV": 0.0, "states_at_fermi_level_per_eV_per_atom": 0.46, "unenhanced_sommerfeld_coefficient_mJ_per_K2_per_mol_of_atoms": 1.08, "density_g_per_cm3": 4.23, "volume_Å3_per_atom": 32.88, "magnetic_order": "ferromagnetic", "kind_of_order_is_decided_in_this_method": false, "net_moment_μB_per_formula_unit": 2.0, "dimensions_of_bonding": 3, "is_polar": false, "nearest_neighbours_Å": {"Cu–Br": 2.32, "Li–Br": 2.72, "Cs–Br": 3.48}, "neighbours": {"Cs1": "12 Br (6 at 3.78 and 6 at 4.24 Å)", "Cs2": "10 Br (1 at 3.48, 6 at 3.71 and 3 at 3.72 Å)", "Li": "6 Br at 2.72 Å [LiBr₆ octahedron, angles 82 to 98°]", "Cu": "4 Br (1 at 2.32 and 3 at 2.40 Å) [CuBr₄ tetrahedron, angles 103 to 115°]", "Br1": "1 Cu at 2.32 Å and 4 Cs (1 at 3.48 and 3 at 4.24 Å)", "Br2": "1 Cu at 2.40 Å, 1 Li at 2.72 Å and 4 Cs (2 at 3.71, 1 at 3.72 and 1 at 3.78 Å)"}, "lowest_mixture_of_other_formulas": [{"formula": "CsCuBr3", "space_group": "I4/mmm", "share_of_atoms": 0.714, "formation_energy_eV_per_atom": -1.117, "structure_is_by_analogy": true}, {"formula": "Cs3Li2Br5", "space_group": "Imm2", "share_of_atoms": 0.238, "formation_energy_eV_per_atom": -1.931, "structure_is_from": "the Materials Project"}, {"formula": "LiBr", "space_group": "Fm-3m", "share_of_atoms": 0.048, "formation_energy_eV_per_atom": -1.736, "structure_is_from": "the Materials Project"}], "energy_above_that_mixture_meV_per_atom": 60}, "notes_on_the_results": {"notes": ["Through its 6 Br, Li shares corners with 6 Cu. Through its 4 Br, Cu shares corners with 3 Li. That count leaves out Cs.", "The magnetic order is undecided, since the lowest states are too close to rank with confidence.", "Its Fermi level lies about 0.2 eV below a gap of about 3.9 eV, with 2 holes between them for every 14 atoms."], "on_the_method": {"known_error": "On compounds with a large volume per atom in our tests, it missed measured formation enthalpies by 0.06 eV per atom and volumes by 1.7% on average. Its competing phases and elements may have used any of our builds. Put on one zero, their energies agreed within 0.13 meV per atom in nine of ten, but about one magnetic run in fifty ended in another state."}}, "run_times": {"relaxation_and_ground_state": ["The learned potential PET-MAD, first guess at the structure, which DFT may not use (14 atoms): 14 s on 4 vCPUs (Intel Xeon).", "r²SCAN+rVV10 single point, 5 runs (14 atoms): from 19 s (48 k-points, light settings) to 39 s (48 k-points, spin-polarised, light settings) on 4 vCPUs (Intel Xeon), summing to 2.2 min.", "r²SCAN+rVV10 single point, 12 runs (spin-polarised): from 9 s (14 atoms, 36 k-points, light settings) to 47 s (56 atoms, 16 k-points, light settings) on 16 vCPUs (Intel Xeon), summing to 4.6 min.", "r²SCAN+rVV10 relaxation (14 atoms, 100 k-points, spin-polarised, 5 steps): 24 s on 16 vCPUs (Intel Xeon).", "r²SCAN+rVV10 single point with band energies, 2 runs (14 atoms, 240 k-points, spin-polarised): 22 s (bands at 3 k-points) and 34 s (bands at 74 k-points) on 16 vCPUs (Intel Xeon).", "Together these used 1.8 vCPU-hours."]}}